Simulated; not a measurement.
{"formula": "Ti4W2C3As3", "space_group": "C2/c", "property": "orbital make-up of the electronic states", "method": {"name": "r²SCAN, with Löwdin's projections of the states", "program": "our DFT code", "known_error": "In our tests on 61 crystals, our DFT code and VASP agreed within 0.05 eV on a centre and 1 point on a share nine times in ten, but another choice of orbitals often changes a share by 10 to 60% of itself, and typically moves a centre by 0.1 eV, or by 0.3 for an early metal's d and 0.7 for a metal's p."}, "notes": ["Our DFT code projects the states on free atoms' orbitals, made orthogonal by Löwdin's method, and our own script averages over energy, so counts and shares are approximate.", "A shell's centre is the mean energy of the middle 80% of its filled states, over all its element's atoms, and its marks are the means around their 10% and 90% points. Its count includes its share of the bonds, so a formally empty shell has one too.", "Energies are from the Fermi level, and states are counted down to −17 eV. A shell may have gaps between its marks, so its centre is a mean and needn't be a level. Weight in a distant band can pull a mark far out, and the centre too.", "Densities of states are of both spins, and are converged to about 5%, except beside narrow peaks and in dips. Those at the Fermi level are averaged over about 0.1 eV, so beside a steep edge they take in its tail.", "The rest of the states lies in shells that aren't named, such as most elements' outer s, or in no orbital, as between the atoms. Most metals' empty p shells aren't projected on, so their neighbours' counts and shares take in part of that weight.", "These states are calculated without spin–orbit coupling, which would split W 5d."], "values": {"filled_shells": {"Ti 3d": {"electrons_per_atom": 2.9, "centre_eV": -3.0, "lower_mark_eV": -7.8, "upper_mark_eV": -0.6}, "W 5d": {"electrons_per_atom": 4.9, "centre_eV": -3.9, "lower_mark_eV": null, "upper_mark_eV": -1.0}, "C 2p": {"electrons_per_atom": 3.3, "centre_eV": -4.5, "lower_mark_eV": -6.3, "upper_mark_eV": -2.7}, "As 4s": {"electrons_per_atom": 1.6, "centre_eV": -11.79, "lower_mark_eV": -13.4, "upper_mark_eV": -8.4}, "As 4p": {"electrons_per_atom": 3.7, "centre_eV": -3.9, "lower_mark_eV": -6.6, "upper_mark_eV": -1.2}}, "states_at_the_fermi_level_per_eV_per_atom": 0.3, "mean_states_per_eV_per_atom_in_ranges_from_the_fermi_level": {"−1.5 to 0 eV": 0.41, "−0.3 to 0 eV": 0.26, "0 to 0.3 eV": 0.3, "0 to 1.5 eV": 0.47}, "shares_at_the_fermi_level_percent": {"Ti 3d": 59, "W 5d": 26, "As 4p": 7, "C 2p": 4, "As 4s": 1, "the rest": 3}, "states_at_the_fermi_level_per_eV_per_atom_of_its_element": {"Ti 3d": 0.52, "W 5d": 0.46, "C 2p": 0.053, "As 4s": 0.009, "As 4p": 0.086}}, "structure": {"cell": {"a": 9.697, "b": 5.612, "c": 12.084, "beta": 105.49}, "sites": [["Ti", "8f", 0.1159, 0.0796, 0.0974], ["Ti", "8f", 0.2157, 0.0855, 0.4025], ["W", "8f", 0.0577, 0.4138, 0.9127], ["C", "4c", 0.25, 0.25, 0], ["C", "8f", 0.0844, 0.2462, 0.4999], ["As", "4e", 0, 0.9128, 0.25], ["As", "8f", 0.1652, 0.4183, 0.2505]], "relaxed_in": "r²SCAN", "starting_structure": "a calculated one from the Open Quantum Materials Database"}, "ground_state": {"method": "r²SCAN", "program": "our DFT code", "energy_above_hull_meV_per_atom": 8, "magnetic_order": "none"}, "notes_on_the_results": {"notes": ["Part of W 5d lies far down, among the s bands, which pull its lower mark down to −8.9 eV, so that isn't given as a value.", "Within 1.5 eV of the Fermi level the density of states, per eV and atom and averaged over about 0.1 eV, is highest (0.70) at the upper end of that range. Within 1.5 eV of the Fermi level it is lowest (0.22) at −0.30 eV."]}, "run_times": {"this_property": ["Our DFT code, r²SCAN single point with density of states (24 atoms, 192 k-points, 1,176-point k-mesh for the density of states): 2.1 min on 16 vCPUs (AMD EPYC)."]}}